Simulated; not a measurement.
{"formula": "Sr2SiSe2S2", "space_group": "P2_1/m", "property": "refractive index and optical absorption", "method": {"name": "r²SCAN+rVV10 by independent particles, moved to HSE06's gap, without excitons, local fields, phonons or spin–orbit coupling", "program": "dft", "known_error": "In our tests on 54 crystals with direct gaps over 1.2 eV, it missed the refractive index measured below the gap by 3% on average, while Abbe numbers were about a quarter too high, and absorption near the edge was often only half the measured."}, "notes": ["The onsets share the error of HSE06's gap. In our tests on 150 semiconductors to which it gave 1 to 4 eV, HSE06 missed the measured gap by 0.3 eV on average, and was up to about 1 eV too narrow in ionic ones.", "Coordinates of k are in the reciprocal axes of the conventional cell.", "The remaining notes are on the crystal's structure and ground state.", "The gap in r²SCAN+rVV10 is typically 20 to 30% too narrow, by our tests."], "values": {"refractive_index_at_long_wavelengths": 2.23, "electronic_permittivity": 4.96, "refractive_index_at_589_nm": 2.32, "refractive_index_at_589_nm_by_polarisation": {"nearly perpendicular to the bc plane": 2.31, "at 6° from c": 2.32, "along b": 2.33}, "birefringence_at_long_wavelengths": 0.013, "birefringence_at_589_nm": 0.022, "abbe_number": 19, "onset_of_direct_absorption_at_1_per_μm_eV": 3.75, "onset_above_band_gap_eV": 0.28, "onset_of_direct_absorption_at_10_per_μm_eV": 4.48, "direct_absorption_at_589_nm_per_μm": 0, "efficiency_of_an_ideal_solar_cell_0.5_μm_thick_by_direct_absorption_percent": 0.5}, "structure": {"cell": {"a": 6.635, "b": 6.933, "c": 8.359, "beta": 108.62}, "sites": [["Sr", "2e", 0.2057, 0.25, 0.4212], ["Sr", "2e", 0.2829, 0.25, 0.9507], ["Si", "2e", 0.724, 0.25, 0.7961], ["Se", "4f", 0.5022, 0.0039, 0.2685], ["S", "2e", 0.8919, 0.25, 0.0586], ["S", "2e", 0.9197, 0.25, 0.6383]], "relaxed_in": "r²SCAN+rVV10", "starting_structure": "a calculated one, made by putting other elements into a structure from the Materials Project or the Crystallography Open Database and relaxing it with the learned potential PET-OMat"}, "ground_state": {"method": "r²SCAN+rVV10", "program": "dft", "energy_above_hull_meV_per_atom": 43, "magnetic_order": "none"}, "notes_on_the_results": {"notes": ["Every transition is moved up by 0.49 eV, which makes the least direct gap 3.57 eV, as in HSE06. The band gap in HSE06 is 3.47 eV, and without phonons nothing is absorbed between the two.", "The transition across r²SCAN+rVV10's least direct gap, at the zone-boundary point k = (0.5, 0, 0), is forbidden or nearly so: its Kane energy 2|p|²/m is under 0.01 eV. The first transition at that point whose mean Kane energy is 1 eV or more lies 0.90 eV higher.", "Some polarisation reaches 1 per μm at 3.66 eV, and at 4.27 eV all of them do, a spread of 0.61 eV. The first polarisation lies along b and the last nearly perpendicular to the bc plane, 90° apart.", "Up to 11 eV, the mean ε₂, smoothed by 0.1 eV, has a peak of 8.7 at 6.8 eV.", "The remaining notes are on the crystal's structure and ground state.", "The crystal lies 43 meV per atom above another structure of this formula, one built by analogy with a form of Ba₂SiSe₂S₂, in space group P2_1/m too but with its atoms arranged differently."]}, "run_times": {"this_property": ["HSE06 single point with band energies (14 atoms, 24 k-points, bands at 3 k-points): 18 s on 16 vCPUs (AMD EPYC).", "r²SCAN+rVV10 single point with independent-particle optics (14 atoms, 48 k-points, 24-point k-mesh for the optics, 154 bands, k·p interpolation between the k-points): 1.8 min on 4 vCPUs (AMD EPYC).", "r²SCAN+rVV10 single point with independent-particle optics (14 atoms, 48 k-points, 1 k-point for the optics, 49 empty bands): 39 s on 4 vCPUs (AMD EPYC).", "Together these used 14 vCPU-minutes."]}}